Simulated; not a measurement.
{"material": "amorphous SiO₂/largely crystalline HfO₂ with an oxide layer of 75% Mo and 25% Te", "family": "dipole layers between amorphous silica and largely crystalline hafnia", "design": {"dopant": "Te", "codopant": "Mo", "share": 75}, "added_cations_1e14_per_cm2": {"Mo": 5.44, "Te": 1.81}, "method": "Learned potentials made this structure. NEP89 quenched the two films, and PET-MAD relaxed them, and then, with every mass set to 25 u, melted the middle of the stack at 5000 K, held it at 3200 K for 4.5 ps, cooled it to 1400 K in 9 ps and then to 100 K, and relaxed it. r²SCAN at 500 eV (PAW, Γ point, dipole correction) then relaxed it for up to 12 steps, towards 0.12 eV/Å. Atoms tagged 0 stayed where the potentials put them, and those tagged 2 moved as one body. The undoped stacks' and crystalline oxides' values were calculated beforehand in the DFT code, with the same PAW files. A threshold shift is the vacuum step of a blank, which is the same stack with a layer of HfO₂, less this stack's.", "check_against_measurements": "This method missed its check: for six elements, differences between mean shifts were 0.32 V off, where 0.25 was allowed and predicting no change gives 0.44. That supports a large change's direction, and not its size. The other quantities are unchecked. No measured shift was compared for Mo. No measured shift was compared for Te.", "limits": "There is no silicon channel, gate metal or fixed charge, and the layer was put at the interface by hand. The potentials have no explicit long-range electrostatics. PET-MAD's energies favour large dipoles more than r²SCAN's do, so it probably exaggerates differences between layers. The slab's free faces can set its gap. The melt's height is fixed by an assumed volume for each oxide, which the added thickness mostly repeats.", "note": "This is one small glass. Its step scatters from glass to glass by 0.6 to 1.2 V, depending on the layer, so only the mean of many is a prediction. A state's shares are as the DFT code divides it among the atoms, and another division would give other shares.", "zero_of_the_shifts": "The blank only adds HfO₂ to HfO₂, which should shift nothing, yet its vacuum step lies 0.26 ± 0.05 V from that of the stack with no layer, for an unknown cause. So the zero of these shifts is unsure by about that much, and those from the blank were mostly more negative than the measured ones.", "threshold_shift_of_all_cells_V": {"mean": -0.479, "standard_error": 0.072, "cells": 123, "mean_from_the_stack_with_no_layer": -0.195}, "r2SCAN": {"vacuum_step_hafnia_less_silica_eV": -1.323, "slab_gap_eV": 0.523, "highest_filled_state_shares": {"Si": 0.06, "O": 0.94, "Hf": 0.0, "Mo": 0.0, "Te": 0.0}, "lowest_empty_state_shares": {"Si": 0.0, "O": 0.4, "Hf": 0.02, "Mo": 0.58, "Te": 0.0}, "threshold_shift_V": 0.472, "largest_force_left_eV_per_angstrom": 0.856, "dopants": {"Mo": {"effective_coordination_number": 3.89, "oxygen_bond_angstrom": 1.78, "share_of_its_oxygens_on_Si": 0.12, "share_of_its_oxygens_on_Hf": 0.42}, "Te": {"effective_coordination_number": 2.99, "oxygen_bond_angstrom": 1.866, "share_of_its_oxygens_on_Si": 0.0, "share_of_its_oxygens_on_Hf": 0.5}}, "Si_O_Si_bridges": 46, "oxygens_on_one_Si": 4, "O_O_bonds": 0}, "structure_from_the_learned_potentials": {"cell_angstrom": [10.5, 10.5, 31.0], "elements": "Si O Si O O O O O O Si O O O O Si Si O Si O Si O O O O Si O Si Si O O Si O O Si Si Si O O O Si O Si O O O Si Si Si Si O O O O O O O O O O O Si Si O O Si O O Si O O O O O O O Hf Hf O O Hf O O O Hf O O Hf O Hf O O Hf O Hf O O Hf Hf O O Hf O O Hf O O O O Hf Hf Hf O O O O O Hf O Hf O O O O O O O O Hf Hf O O O Hf Hf Hf O O O O O O Hf Hf O Mo O O O O O O Te Mo Mo O Mo O O O O O Mo O O O O O Te O O O Mo O O", "tags": "000101000011010100011110011110011111011001010010000110010001110111100011112121111121212121212111112212112121222211122122222112111221221212221222111111111111111111111111111111", "positions_angstrom": [[9.522, 5.212, 6.611], [1.116, 10.161, 7.822], [8.882, 2.516, 6.604], [2.178, 9.893, 12.227], [2.77, 6.05, 5.779], [8.234, 3.262, 12.731], [8.828, 3.955, 5.827], [6.67, 3.954, 9.177], [2.35, 8.626, 5.896], [1.227, 9.735, 6.232], [0.851, 7.615, 12.996], [8.751, 8.044, 12.569], [7.623, 1.512, 6.337], [4.586, 8.086, 10.46], [9.323, 7.994, 6.551], [3.36, 4.406, 9.348], [2.025, 3.406, 5.516], [4.542, 7.228, 9.062], [2.175, 1.933, 7.567], [3.004, 0.463, 11.313], [7.106, 10.374, 10.81], [0.767, 1.844, 9.707], [2.473, 1.942, 11.704], [5.944, 7.46, 8.243], [6.15, 8.318, 6.863], [4.584, 0.378, 11.62], [9.958, 7.103, 12.256], [9.644, 7.998, 9.625], [2.782, 0.249, 9.716], [8.635, 5.38, 7.979], [1.447, 2.0, 6.11], [2.208, 3.643, 18.816], [6.342, 2.393, 11.075], [6.076, 10.395, 12.042], [9.383, 4.119, 11.933], [1.363, 2.812, 10.892], [1.71, 0.561, 5.389], [4.256, 3.093, 9.651], [5.827, 8.919, 12.657], [3.375, 7.465, 6.347], [9.518, 6.581, 5.768], [6.813, 2.527, 12.605], [7.717, 8.217, 6.443], [4.232, 5.735, 9.669], [3.365, 7.484, 7.972], [2.111, 4.739, 6.492], [2.087, 8.591, 13.188], [8.258, 4.146, 8.954], [6.875, 0.624, 7.503], [3.033, 4.495, 7.788], [9.944, 7.774, 8.057], [6.672, 0.975, 13.135], [0.2, 3.193, 11.918], [5.924, 9.937, 6.956], [8.842, 2.826, 8.202], [9.796, 9.611, 10.071], [4.935, 7.755, 5.892], [0.576, 4.932, 6.991], [10.242, 9.147, 5.862], [10.397, 7.018, 10.63], [8.173, 9.737, 9.812], [5.8, 2.686, 9.591], [5.98, 1.523, 8.496], [7.995, 8.109, 9.708], [4.836, 7.788, 12.048], [8.91, 4.34, 10.402], [1.173, 1.469, 17.943], [1.67, 0.915, 8.719], [10.326, 1.927, 6.232], [8.086, 10.448, 8.348], [2.03, 4.16, 10.244], [3.477, 7.791, 12.938], [2.682, 3.351, 16.119], [4.458, 9.162, 18.763], [1.409, 4.674, 25.607], [1.243, 10.499, 19.902], [8.415, 6.119, 24.076], [8.47, 8.97, 21.852], [6.743, 9.332, 20.155], [10.164, 7.833, 21.46], [4.625, 2.821, 17.971], [1.35, 1.05, 21.795], [6.658, 2.283, 23.601], [10.047, 2.599, 21.549], [1.403, 2.23, 25.544], [1.42, 5.684, 15.259], [3.158, 3.526, 25.183], [1.412, 6.419, 21.924], [6.659, 3.533, 25.187], [8.622, 3.886, 21.439], [4.912, 9.924, 25.603], [3.095, 2.334, 21.478], [10.156, 7.526, 23.586], [3.186, 7.589, 21.531], [8.609, 1.116, 21.963], [4.734, 8.894, 21.497], [8.391, 10.462, 20.414], [6.616, 2.508, 18.038], [6.662, 10.253, 23.79], [8.415, 9.931, 25.601], [5.071, 0.052, 20.296], [3.162, 4.997, 23.791], [4.851, 5.627, 15.085], [6.707, 7.857, 21.55], [10.159, 10.252, 23.78], [3.142, 4.671, 13.154], [3.157, 2.276, 23.595], [8.411, 6.495, 21.885], [4.913, 0.867, 24.081], [10.162, 8.78, 25.169], [1.41, 0.864, 24.068], [10.151, 2.28, 23.589], [6.67, 4.144, 19.271], [3.137, 6.274, 19.951], [10.167, 6.374, 20.078], [8.411, 2.238, 25.553], [4.913, 6.115, 24.08], [8.679, 5.669, 17.978], [3.164, 8.778, 25.173], [6.673, 7.531, 23.594], [3.166, 7.524, 23.591], [3.164, 10.249, 23.783], [4.906, 4.676, 25.611], [3.166, 0.962, 19.822], [1.37, 3.658, 21.378], [1.412, 7.483, 25.539], [4.714, 1.108, 21.936], [1.369, 5.231, 20.053], [8.355, 5.294, 20.096], [8.422, 7.487, 25.552], [6.662, 5.004, 23.798], [4.963, 6.33, 21.857], [8.41, 0.871, 24.075], [1.412, 6.11, 24.072], [5.038, 5.335, 19.967], [4.905, 2.233, 25.557], [4.718, 8.914, 15.963], [4.918, 7.484, 25.55], [8.412, 4.681, 25.608], [10.161, 4.997, 23.787], [4.215, 3.769, 20.789], [6.668, 8.781, 25.179], [10.158, 3.527, 25.179], [1.413, 9.924, 25.594], [4.747, 5.004, 13.504], [10.014, 9.317, 19.925], [4.946, 6.41, 17.963], [10.083, 1.346, 19.856], [1.612, 9.392, 17.974], [9.097, 5.536, 15.421], [7.098, 3.779, 16.475], [7.517, 5.592, 16.492], [10.218, 2.6, 18.093], [0.961, 9.244, 16.327], [0.002, 3.718, 16.763], [0.244, 5.781, 16.427], [6.672, 1.192, 19.589], [9.72, 5.515, 12.635], [8.645, 1.915, 17.745], [6.936, 8.355, 17.597], [10.085, 3.861, 19.394], [5.262, 8.122, 17.585], [5.433, 6.287, 12.324], [6.078, 0.945, 16.633], [10.35, 10.477, 16.083], [5.729, 3.415, 13.442], [1.12, 5.808, 17.967], [4.726, 0.327, 15.539], [1.701, 8.876, 21.045], [2.051, 9.103, 14.792], [6.717, 6.561, 20.011], [2.905, 2.544, 17.568], [3.282, 0.732, 16.688], [10.482, 7.731, 16.357]]}, "structure_after_r2SCAN": {"cell_angstrom": [10.5, 10.5, 31.0], "elements": "Si O Si O O O O O O Si O O O O Si Si O Si O Si O O O O Si O Si Si O O Si O O Si Si Si O O O Si O Si O O O Si Si Si Si O O O O O O O O O O O Si Si O O Si O O Si O O O O O O O Hf Hf O O Hf O O O Hf O O Hf O Hf O O Hf O Hf O O Hf Hf O O Hf O O Hf O O O O Hf Hf Hf O O O O O Hf O Hf O O O O O O O O Hf Hf O O O Hf Hf Hf O O O O O O Hf Hf O Mo O O O O O O Te Mo Mo O Mo O O O O O Mo O O O O O Te O O O Mo O O", "tags": "000101000011010100011110011110011111011001010010000110010001110111100011112121111121212121212111112212112121222211122122222112111221221212221222111111111111111111111111111111", "positions_angstrom": [[9.522, 5.212, 6.611], [1.116, 10.161, 7.822], [8.882, 2.516, 6.604], [2.249, 9.771, 12.142], [2.77, 6.05, 5.779], [8.289, 3.189, 12.664], [8.828, 3.955, 5.827], [6.67, 3.954, 9.177], [2.35, 8.626, 5.896], [1.227, 9.735, 6.232], [1.214, 7.235, 12.682], [9.216, 8.149, 12.821], [7.623, 1.512, 6.337], [4.686, 8.092, 10.452], [9.323, 7.994, 6.551], [3.355, 4.41, 9.347], [2.025, 3.406, 5.516], [4.542, 7.228, 9.062], [2.175, 1.933, 7.567], [3.035, 0.401, 11.278], [7.245, 10.54, 10.836], [0.78, 1.828, 9.726], [2.503, 1.872, 11.703], [5.944, 7.46, 8.243], [6.15, 8.318, 6.863], [4.625, 0.309, 11.555], [10.119, 7.053, 12.249], [9.63, 8.001, 9.623], [2.806, 0.24, 9.68], [8.635, 5.38, 7.979], [1.447, 2.0, 6.11], [2.352, 2.565, 18.515], [6.229, 2.463, 11.115], [6.144, 10.468, 12.002], [9.431, 4.089, 11.91], [1.405, 2.78, 10.909], [1.71, 0.561, 5.389], [4.239, 3.086, 9.599], [6.042, 8.964, 12.595], [3.375, 7.465, 6.347], [9.518, 6.581, 5.768], [6.823, 2.566, 12.601], [7.717, 8.217, 6.443], [4.222, 5.744, 9.689], [3.365, 7.484, 7.972], [2.111, 4.739, 6.492], [2.202, 8.414, 13.032], [8.258, 4.146, 8.954], [6.875, 0.624, 7.503], [3.033, 4.495, 7.788], [9.944, 7.774, 8.057], [6.62, 1.041, 13.154], [0.264, 3.187, 11.945], [5.924, 9.937, 6.956], [8.842, 2.826, 8.202], [9.849, 9.613, 10.041], [4.935, 7.755, 5.892], [0.576, 4.932, 6.991], [10.242, 9.147, 5.862], [10.324, 6.957, 10.582], [8.232, 9.796, 9.824], [5.78, 2.698, 9.58], [5.98, 1.523, 8.496], [7.984, 8.174, 9.777], [5.042, 7.829, 12.012], [8.948, 4.292, 10.384], [1.374, 0.432, 17.498], [1.67, 0.915, 8.719], [10.326, 1.927, 6.232], [8.086, 10.448, 8.348], [2.049, 4.14, 10.266], [3.712, 7.805, 12.929], [3.019, 2.267, 15.806], [4.686, 7.966, 18.277], [1.633, 3.665, 25.237], [1.453, 9.471, 19.564], [8.638, 5.11, 23.707], [8.656, 7.965, 21.482], [6.962, 8.29, 19.728], [10.37, 6.824, 21.1], [4.879, 1.914, 17.729], [1.582, 0.024, 21.437], [6.881, 1.274, 23.231], [10.282, 1.582, 21.197], [1.626, 1.222, 25.174], [1.76, 4.522, 14.888], [3.382, 2.517, 24.814], [1.62, 5.406, 21.569], [6.883, 2.524, 24.818], [8.892, 2.903, 21.109], [5.136, 8.916, 25.234], [3.336, 1.289, 21.114], [10.38, 6.517, 23.216], [3.398, 6.548, 21.165], [8.836, 0.108, 21.595], [4.936, 7.861, 21.062], [8.593, 9.452, 20.054], [6.868, 1.506, 17.742], [6.886, 9.244, 23.42], [8.639, 8.922, 25.232], [5.264, -1.022, 19.852], [3.386, 3.988, 23.422], [4.801, 5.628, 15.178], [6.909, 6.842, 21.166], [10.383, 9.243, 23.41], [3.397, 4.786, 12.892], [3.381, 1.267, 23.226], [8.64, 5.498, 21.518], [5.136, -0.141, 23.712], [10.386, 7.771, 24.8], [1.634, -0.144, 23.699], [10.375, 1.271, 23.22], [6.945, 3.121, 18.974], [3.336, 5.23, 19.609], [10.401, 5.38, 19.704], [8.634, 1.229, 25.183], [5.136, 5.107, 23.71], [8.889, 4.655, 17.597], [3.388, 7.77, 24.804], [6.896, 6.522, 23.225], [3.39, 6.516, 23.221], [3.388, 9.24, 23.413], [5.13, 3.668, 25.242], [3.37, -0.065, 19.423], [1.596, 2.639, 21.054], [1.636, 6.474, 25.169], [4.939, 0.036, 21.518], [1.584, 4.199, 19.723], [8.588, 4.283, 19.746], [8.646, 6.478, 25.182], [6.885, 3.995, 23.428], [5.177, 5.322, 21.491], [8.634, -0.137, 23.705], [1.635, 5.102, 23.703], [5.268, 4.304, 19.598], [5.129, 1.225, 25.187], [4.887, 8.112, 15.527], [5.141, 6.475, 25.18], [8.635, 3.672, 25.238], [10.385, 3.989, 23.418], [4.422, 2.746, 20.436], [6.891, 7.772, 24.81], [10.382, 2.518, 24.81], [1.637, 8.916, 25.224], [4.899, 5.138, 13.502], [10.221, 8.309, 19.59], [5.081, 5.225, 17.658], [10.33, 0.34, 19.497], [1.718, 8.349, 17.643], [9.413, 4.402, 15.074], [7.326, 2.738, 16.127], [7.812, 4.525, 16.084], [10.478, 1.6, 17.754], [0.888, 8.327, 16.082], [0.284, 2.691, 16.4], [0.567, 4.702, 16.028], [6.889, 0.173, 19.266], [9.69, 5.496, 12.602], [8.884, 0.962, 17.438], [6.978, 7.099, 17.009], [10.311, 2.875, 19.041], [5.302, 6.904, 17.011], [5.723, 6.369, 12.37], [6.352, -0.061, 16.417], [9.998, 9.276, 16.199], [5.907, 3.595, 13.503], [1.368, 4.761, 17.595], [4.955, -0.532, 15.319], [1.92, 7.855, 20.69], [1.957, 8.82, 14.629], [6.945, 5.534, 19.657], [3.186, 1.516, 17.298], [3.643, -0.271, 16.646], [10.806, 6.634, 15.881]]}, "run_times": ["melt and quench of 2 cells with the learned potential PET-MAD, 64 runs (174 atoms): 2,649 to 7,517 s each on 4 vCPUs (AMD EPYC, Intel Xeon).", "r²SCAN relaxation, 128 runs (174 atoms): 119 to 996 s each on 16 vCPUs (AMD EPYC, Intel Xeon).", "HSE06 single point, 4 runs (174 atoms): 611 to 1,104 s each on 16 vCPUs (AMD EPYC, Intel Xeon)."]}